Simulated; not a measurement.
{"formula": "Ni9CuGe2", "space_group": "P4/mmm", "property": "optical response and colour of a metal", "method": {"name": "r²SCAN", "program": "dft", "known_error": "In our tests on 21 metals, its reflectance near 633 nm missed the measured one by 4 percentage points in the median, but by 19 to 28 in copper, TiN and AuAl₂, and in an earlier test by 38 in VN."}, "notes": ["The spectrum is that of independent particles, without local fields or spin–orbit coupling. The free electrons' damping isn't calculated, but taken as 0.1 eV. The transitions between bands are smeared by 0.1 eV, and their lifetimes, which would smooth peaks and dips, are left out.", "A reflectance is a flat surface's at normal incidence, and the colour is that of its mirror reflection in daylight. They and ε are means over polarisations. The film is free-standing and has that mean ε, and the sunlight is AM1.5G. The sphere is far smaller than the wavelength, and a value for a range is a mean over photon energy.", "These are the figures of the magnetic order that is given, and can change much with that order. The plasma energy and colour can be far off if the moments are false.", "The lowest plasmon is taken as the first energy at which ε₁ rises through zero with an ε₂ under 2, or under 5 if that zero is sharp. The strongest peak of energy loss can lie far higher. Over 8 eV ε₁ often grazes zero, so the plasmon can be many eV wide, and another zero could have counted. Its energy hasn't been tested against measurement.", "The remaining notes are on the crystal's structure and ground state.", "r²SCAN can give a metal moments that are too large, or that the real one lacks, and can choose the wrong order."], "structure": {"cell": {"a": 3.531, "c": 10.534}, "sites": [["Ni", "1a", 0, 0, 0], ["Ni", "2e", 0, 0.5, 0.5], ["Ni", "2g", 0, 0, 0.334], ["Ni", "4i", 0, 0.5, 0.165], ["Cu", "1c", 0.5, 0.5, 0], ["Ge", "2h", 0.5, 0.5, 0.3291]], "relaxed_in": "r²SCAN", "starting_structure": "a calculated one from the Alexandria database"}, "values": {"unscreened_plasma_energy_of_free_electrons_eV": 3.37, "least_unscreened_plasma_energy_over_polarisations_eV": 2.95, "polarisation_of_plasmon_and_onset": "across c", "lowest_plasmon_eV": 17.57, "interband_onset_eV": null, "reflectance_percent": {"450 nm": 62, "550 nm": 65, "633 nm": 67, "650 nm": 67}, "permittivity_at_633_nm": {"ε1": -12, "ε2": 24}, "interband_ε2": {"0.5 eV": 69, "0.75 eV": 87, "1 eV": 74, "1.25 eV": 52, "1.5 eV": 33, "2 eV": 23, "3 eV": 9.5, "5 eV": 7.8}, "plasmonic_quality_−ε1/ε2_at_633_nm": 0.49, "colour_CIELAB": {"L*": 85, "a*": -1, "b*": 2, "C*": 2}, "sunlight_absorbed_by_an_opaque_piece_percent": 32, "daylight_through_a_10_nm_film_percent": 20, "width_of_hyperbolic_range_eV": 0.0, "absorption_of_a_small_sphere_in_water_um2_per_um3": {"400 to 700 nm": 17, "700 to 1350 nm": 3.2}, "mean_interband_ε2_from_800_to_2500_nm": 65}, "ground_state": {"method": "r²SCAN", "program": "dft", "energy_above_hull_meV_per_atom": 36, "magnetic_order": "ferromagnetic"}, "notes_on_the_results": {"notes": ["The free electrons' plasma energy is 3.37 eV (3.6 across c and 2.9 along c). The plasmon is given for light polarised across c, where the crystal conducts best. That polarisation's ε₁ first rises through zero at 0.53 eV, but with an ε₂ of 76 that is too damped to count as a plasmon. The lowest zero that is sharp, or has little loss, is the plasmon at 17.57 eV.", "Up to 8 eV, the mean ε₂ of the transitions between bands has a local peak of 8.3 at 5.2 eV. For light polarised across c, the ε₂ of the transitions between bands is already over 1 at 0.3 eV, the lowest energy that is looked at, so no onset is given. A clear window, in which it stays under 1 just above the plasmon, is looked for only where the plasmon lies under 5 eV.", "The absorption of a small sphere of it in water has no strong, clear peak between 0.5 and 5 eV, but rises to 50 μm² per μm³ by 5 eV. The sphere's plasmon needs ε₁ near −3.5 and a small ε₂.", "From 5.18 eV to 5.68 eV, ε₁ is negative for one polarisation and positive for another, and that is the widest of several such stretches. But to count as hyperbolic it has to be larger in size than ε₂ in both, and no such range is 0.05 eV wide. Within that stretch it comes nearest at 5.48 eV, where ε is 0.56 + 7.8i across c and −0.70 + 7.7i along c."]}, "run_times": {"this_property": ["r²SCAN single point with independent-particle optics (12 atoms, 784 k-points, 196-point k-mesh for the optics, 198 bands, k·p interpolation between the k-points, spin-polarised): 73 s on 16 vCPUs (AMD EPYC)."]}}